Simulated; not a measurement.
{"formula": "Ca12Ag6Al", "space_group": "Im-3", "property": "relaxed structure and formation energy", "method": {"name": "r²SCAN", "program": "dft", "known_error": "On alloys and other crystals with few anions or none in our tests, it missed measured formation enthalpies by 0.05 eV per atom and volumes by 1.5% on average. Its competing phases and elements may have used any of our builds. Put on one zero, their energies agreed within 0.13 meV per atom in nine of ten, but about one magnetic run in fifty ended in another state."}, "notes": ["A learned potential took the relaxation's first steps, and DFT finished it. No distortion of lower symmetry was looked for, except any that an order of spins or orbitals brings, so the crystal may be unstable against one.", "The hull is built from a list of measured and predicted phases of these elements, in the same method. Most of those were relaxed by a learned potential and then loosely by DFT, which in a few left the potential's cell as it was.", "In our tests the cohesive energies of 22 transition metals missed by 0.4 eV per atom on average, and a compound carries its elements' errors in proportion.", "The states at the Fermi level are averaged over about 0.1 eV.", "The formation energy is relative to fcc Ca, fcc Ag and fcc Al.", "Our list of phases has no other structure of this formula, so none was compared."], "structure": {"cell": {"a": 10.496}, "sites": [["Ca", "24g", 0, 0.1811, 0.2904], ["Ag", "12e", 0.1302, 0, 0.5], ["Al", "2a", 0, 0, 0]], "relaxed_in": "r²SCAN", "before_relaxation": {"source": "a calculated one from the Alexandria database", "space_group": "Im-3", "cell": {"a": 10.507}, "sites": [["Ca", "24g", 0, 0.1809, 0.2879], ["Ag", "12e", 0.132, 0, 0.5], ["Al", "2a", 0, 0, 0]]}}, "values": {"formation_energy_eV_per_atom": -0.199, "energy_above_hull_meV_per_atom": 52, "cohesive_energy_eV_per_atom": 2.61, "band_gap_eV": 0.0, "states_at_fermi_level_per_eV_per_atom": 0.75, "unenhanced_sommerfeld_coefficient_mJ_per_K2_per_mol_of_atoms": 1.77, "density_g_per_cm3": 3.32, "volume_Å3_per_atom": 30.43, "magnetic_order": "none", "dimensions_of_bonding": 3, "is_polar": false, "nearest_neighbours_Å": {"Ag–Ag": 2.73, "Ca–Ag": 2.96, "Ca–Al": 3.59}, "neighbours": {"Ca": "4 Ag (1 at 2.96, 2 at 3.21 and 1 at 3.75 Å), 1 Al at 3.59 Å and 5 Ca (4 at 3.77 and 1 at 3.80 Å)", "Ag": "1 Ag at 2.73 Å and 8 Ca (2 at 2.96, 4 at 3.21 and 2 at 3.75 Å)", "Al": "12 Ca at 3.59 Å [icosahedron]"}, "lowest_mixture_of_other_formulas": [{"formula": "Ca5Ag3", "space_group": "I4/mcm", "share_of_atoms": 0.655, "formation_energy_eV_per_atom": -0.257, "structure_is_from": "the Materials Project"}, {"formula": "Ca5Ag2Al", "space_group": "I4/mcm", "share_of_atoms": 0.281, "formation_energy_eV_per_atom": -0.252, "structure_is_from": "Alexandria"}, {"formula": "Ca8Al3", "space_group": "P-1", "share_of_atoms": 0.064, "formation_energy_eV_per_atom": -0.185, "structure_is_from": "the Materials Project"}], "energy_above_that_mixture_meV_per_atom": 52}, "notes_on_the_results": {"notes": ["No lower state came from starting with parallel spins. The first, coarse run had moments, which died in the relaxation."]}, "run_times": {"relaxation_and_ground_state": ["The learned potential PET-MAD, first guess at the structure, which DFT may not use (19 atoms): 16 s on 4 vCPUs (AMD EPYC).", "r²SCAN single point, 4 runs (19 atoms): from 18 s (4×4×4 k-mesh, light settings) to 74 s (3×3×3 k-mesh, spin-polarised) on 4 vCPUs (Intel Xeon), summing to 3.5 min.", "r²SCAN relaxation, 3 runs (19 atoms): from 22 s (6×6×6 k-mesh, 2 steps) to 46 s (4×4×4 k-mesh, spin-polarised, 5 steps) on 16 vCPUs (Intel Xeon), summing to 1.9 min.", "r²SCAN single point with band energies (19 atoms, 5×5×5 k-mesh, bands at 35 k-points): 22 s on 16 vCPUs (Intel Xeon).", "Together these used 51 vCPU-minutes."]}}